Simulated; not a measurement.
{"formula": "RbGdMgTe3", "space_group": "Cmcm", "property": "altermagnetism and spin splitting", "method": {"name": "r²SCAN+rVV10", "program": "dft", "known_error": "Its classing of a given order agreed with a second analysis for all 137 antiferromagnets in our tests, so it is as sure as the calculated order and structure."}, "notes": ["The values leave out spin–orbit coupling.", "The remaining notes are on the crystal's structure and ground state.", "The gap in r²SCAN+rVV10 is typically 20 to 30% too narrow, by our tests.", "With spin–orbit coupling a gap in r²SCAN+rVV10 is usually too narrow, so it needn't be nearer the real one than the gap without.", "r²SCAN+rVV10 can choose the wrong magnetic order, or give one to a crystal that really has none."], "caution": "The crystal's structure or ground state is in some doubt; see the notes after the results.", "values": {"is_altermagnet": false, "largest_spin_moment_within_a_sphere_μB": 7.03, "best_other_order_less_best_altermagnet_meV_per_magnetic_atom": -1.0}, "structure": {"cell": {"a": 4.521, "b": 15.958, "c": 11.864}, "sites": [["Rb", "4c", 0, 0.2528, 0.25], ["Gd", "4a", 0, 0, 0], ["Mg", "4c", 0, 0.5374, 0.25], ["Te", "4c", 0, 0.9329, 0.25], ["Te", "8f", 0, 0.3706, 0.5542]], "relaxed_in": "r²SCAN+rVV10", "starting_structure": "a calculated one, made by putting other elements into a structure from the Materials Project or the Crystallography Open Database and relaxing it with the learned potential PET-OMat"}, "ground_state": {"method": "r²SCAN+rVV10", "program": "dft", "energy_above_hull_meV_per_atom": 9, "magnetic_order": "antiferromagnetic"}, "notes_on_the_results": {"notes": ["In the calculated order, spins are opposed in all of the Gd–Gd pairs at 4.52 Å and in all at 5.93 Å. The real crystal's pattern can be another.", "It isn't an altermagnet, since a translation takes one spin's atoms to the other's, which makes the two spins' bands the same at every k-point. Of the orders that were searched, the best altermagnet lies 1 meV per Gd higher. That compares the best order of each sort on the structure and k-points of the search's rougher runs, and so leaves out what each gains by relaxing.", "The remaining notes are on the crystal's structure and ground state.", "The ground state's band edges weren't searched for again with spin–orbit coupling, so its gap with that may be too wide."]}}